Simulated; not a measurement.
{"formula": "Rb6Au2OCl2", "space_group": "C2/m", "property": "relaxed structure and formation energy", "method": {"name": "r²SCAN+rVV10", "program": "our DFT code"}, "notes": ["A learned potential took the relaxation's first steps, and DFT finished it. No distortion of lower symmetry was looked for, except any that an order of spins or orbitals brings, so the crystal may be unstable against one.", "The values with spin–orbit coupling rest on a further run, with no atom moved. All the others leave it out. In our tests on six compounds, our DFT code and VASP differed by 0.01 eV per atom on average in the coupling's effect on the formation energy.", "The hull is built from a list of measured and predicted phases of these elements, in the same method. Most of those were relaxed by a learned potential and then loosely by DFT, which in a few left the potential's cell as it was.", "In our tests the cohesive energies of 22 transition metals missed by 0.4 eV per atom on average, and a compound carries its elements' errors in proportion.", "A label such as Rb1 counts that element's sites, in the structure's order.", "The formation energy is relative to bcc Rb, fcc Au, O₂ molecules and Cl₂ molecules.", "Our list of phases has no other structure of this formula, so none was compared.", "In our tests on compounds of Rh, Ir, Pd, Pt or Au with oxygen or a halogen, the gap in r²SCAN+rVV10 was typically 30 to 50% narrower than HSE06's, which may itself be too wide."], "structure": {"cell": {"a": 8.058, "b": 13.209, "c": 8.183, "beta": 108.73}, "sites": [["Rb", "4i", 0.2017, 0, 0.289], ["Rb", "8j", 0.211, 0.1495, 0.7034], ["Au", "4g", 0, 0.1883, 0], ["O", "2c", 0, 0, 0.5], ["Cl", "4h", 0, 0.3416, 0.5]], "relaxed_in": "r²SCAN+rVV10", "before_relaxation": {"source": "a calculated one from the Alexandria database", "space_group": "C2/m", "cell": {"a": 8.277, "b": 13.636, "c": 8.481, "beta": 108.7}, "sites": [["Rb", "4i", 0.2019, 0, 0.2981], ["Rb", "8j", 0.2082, 0.1517, 0.7006], ["Au", "4g", 0, 0.1829, 0], ["O", "2c", 0, 0, 0.5], ["Cl", "4h", 0, 0.3414, 0.5]]}}, "values": {"formation_energy_eV_per_atom": -1.165, "energy_above_hull_meV_per_atom": 72, "cohesive_energy_eV_per_atom": 2.81, "band_gap_eV": 1.5, "gap_is_direct": false, "least_direct_gap_eV": 1.53, "density_g_per_cm3": 4.0, "volume_Å3_per_atom": 37.5, "magnetic_order": "none", "formation_energy_with_spin_orbit_eV_per_atom": -1.141, "band_gap_with_spin_orbit_eV": 1.47, "least_direct_gap_with_spin_orbit_eV": 1.5, "dimensions_of_bonding": 3, "is_polar": false, "nearest_neighbours_Å": {"Rb–O": 2.72, "Rb–Cl": 3.21, "Rb–Au": 3.42}, "neighbours": {"Rb1": "1 O at 2.72 Å, 2 Cl at 3.24 Å and 2 Au at 3.46 Å [RbOCl₂, with angles of 81 and 99°]", "Rb2": "1 O at 2.78 Å, 2 Cl at 3.21 and 3.27 Å and 2 Au at 3.42 and 3.50 Å [RbOCl₂, with angles of 93, 97 and 98°]", "Au": "6 Rb (2 at 3.42, 2 at 3.46 and 2 at 3.50 Å) [octahedron, angles 69 to 105°]", "O": "6 Rb (2 at 2.72 and 4 at 2.78 Å) [ORb₆ octahedron]", "Cl": "6 Rb (2 at 3.21, 2 at 3.24 and 2 at 3.27 Å) [ClRb₆ octahedron, angles 74 to 104°]"}, "shortest_distances_of_other_pairs_Å": {"Rb–Rb": 3.89}, "lowest_mixture_of_other_formulas": [{"formula": "RbAu", "space_group": "Cmcm", "share_of_atoms": 0.364, "formation_energy_eV_per_atom": -0.26, "structure_is_from": "Alexandria"}, {"formula": "Rb6OCl4", "space_group": "R-3c", "share_of_atoms": 0.333, "formation_energy_eV_per_atom": -1.976, "structure_is_from": "the Materials Project"}, {"formula": "Rb3OCl", "space_group": "Pnma", "share_of_atoms": 0.303, "formation_energy_eV_per_atom": -1.596, "structure_is_from": "the Materials Project"}], "energy_above_that_mixture_meV_per_atom": 72}, "notes_on_the_results": {"notes": ["The RbAu in the mixture lies 20 meV per atom below a measured form, which is in space group Pm-3m (COD 1517938).", "No moments survive from a start with parallel spins.", "The band gap is indirect, from the zone-boundary point k = (0.5, 0.5, −0.5) to a point near k = (0.26, 1, 0.06). The least direct gap lies at a point near k = (0.25, 1, 0.02). Here k is in the reciprocal axes of the conventional cell."], "on_the_method": {"known_error": "On compounds with a large volume per atom in our tests, it missed measured formation enthalpies by 0.06 eV per atom and volumes by 1.7% on average. Its competing phases and elements may have used any of our builds. Put on one zero, their energies agreed within 0.13 meV per atom in nine of ten, but about one magnetic run in fifty ended in another state."}}, "run_times": {"relaxation_and_ground_state": ["The learned potential PET-MAD, first guess at the structure, which DFT may not use (11 atoms): 11 s on 4 vCPUs (AMD EPYC).", "Our DFT code, r²SCAN+rVV10 single point, 2 runs (11 atoms, 3×3×3 k-mesh): 12 s and 21 s (spin-polarised) on 4 vCPUs (Intel Xeon).", "Our DFT code, r²SCAN+rVV10 relaxation, 2 runs (11 atoms): 11 s (3×3×3 k-mesh, 6 steps) and 12 s (100 k-points, 2 steps) on 16 vCPUs (Intel Xeon).", "Our DFT code, r²SCAN+rVV10 single point with band energies, 2 runs (11 atoms, 3×3×3 k-mesh): 8 s (bands at 78 k-points) and 15 s (bands at 48 k-points) on 16 vCPUs (Intel Xeon).", "Our DFT code, r²SCAN+rVV10 single point with band energies (11 atoms, 3×3×3 k-mesh, bands at 20 k-points): 16 s on 4 vCPUs (Intel Xeon).", "Our DFT code, r²SCAN+rVV10+SOC single point with band energies (11 atoms, 3×3×3 k-mesh, bands at 12 k-points): 18 s on 16 vCPUs (Intel Xeon).", "Together these used 21 vCPU-minutes."]}}